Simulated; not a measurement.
{"formula": "YZrCo2", "space_group": "Amm2", "property": "magnetocrystalline anisotropy and orbital moments", "method": {"name": "r²SCAN with spin–orbit coupling, in the projected form, by second variation, summed by tetrahedra, without the spins' canting", "program": "dft", "known_error": "On 20 ferromagnetic metals in our tests, given their measured structures and orders, it had the measured easy direction for 16 and the anisotropy constant within a factor of two for 10, but another order can reverse its sign. r²SCAN has no unique form for spins that can tilt. On 60 random magnets with small cells, in the DFT code but with smearing, older PAW data and coarser k-meshes, the spin–orbit part in its multicollinear form, which we trust less, differed from the projected form's by a median of 21%, and had the other sign for 6."}, "notes": ["The anisotropy is for 0 K, and includes the dipolar energy. We haven't tested the orbital moments against measurements.", "The remaining notes are on the crystal's structure and ground state.", "r²SCAN puts the magnetic metals Cr, Fe and Co too low in energy beside many of their compounds, so one that has been made can seem unstable, most of all where that element is among its competing phases.", "r²SCAN can give a metal moments that are too large, or that the real one lacks, and can choose the wrong order."], "caution": "The crystal's structure or ground state is in some doubt; see the notes after the results.", "values": {"anisotropy_constant_MJ_per_m3": 0.28, "anisotropy_energy_meV_per_magnetic_atom": 0.065, "easy_axis": "[0 1 −0.19]", "hard_axis": "a", "direction_is_clear_of_the_k_point_error": true, "orbital_moments_μB": {"spins along [0 1 −0.19]": {"Y": 0.0, "Zr": 0.0, "Co1": 0.057, "Co2": 0.061}, "spins along [0 1 0.60]": {"Y": -0.005, "Zr": -0.003, "Co1": 0.056, "Co2": 0.057}}}, "structure": {"cell": {"a": 3.663, "b": 3.727, "c": 10.966}, "sites": [["Y", "2a", 0, 0, 0], ["Zr", "2b", 0.5, 0, 0.2823], ["Co", "2a", 0, 0, 0.727], ["Co", "2b", 0.5, 0, 0.5978]], "relaxed_in": "r²SCAN", "starting_structure": "a calculated one from the Alexandria database"}, "ground_state": {"method": "r²SCAN", "program": "dft", "energy_above_hull_meV_per_atom": 153, "magnetic_order": "antiferromagnetic"}, "notes_on_the_results": {"notes": ["In the calculated order, spins are parallel out to 3.66 Å, and opposed in all of the Co1–Co1 pairs at 3.73 Å and in all of the Co2–Co2 pairs at 3.73 Å. An element's sites are numbered as they come in the structure. The real crystal's pattern can be another.", "Spin–orbit coupling is added to the collinear state by second variation. In r²SCAN the spin moments within atomic spheres are Y ±0.04, Zr ±0.04, Co1 ±1.25, Co2 ±1.21 μB.", "The easiest direction is [0 1 −0.19]. Spins along [0 1 0.60] cost 0.065 meV per magnetic atom more, and along a, the hardest, 0.221. The barrier between the first two is K = 0.277 MJ/m³, to within about 0.015 from the k-points and how they are summed. The order has less symmetry than the crystal, and this is for the domain whose spins are reversed by the shortest step along [011] and kept by that along [0 1 −1].", "In meV per magnetic atom, the energy along [0 1 0.60] less that along [0 1 −0.19] is made of +0.067 from spin–orbit coupling in second variation with smearing, +0.004 from removing the smearing and −0.006 from the dipolar fields between the atoms (without a sample's shape). Half the change in each element's spin–orbit energy is Y +0.016, Zr +0.005, Co +0.045. That splits what two elements cause together equally between them, and would add up to the first part if second order were exact.", "Orbital moments are means over a site's atoms, projected on orthogonalised (Löwdin) atomic orbitals, in second variation, and positive where parallel to the atom's spin.", "The dipolar part is summed over the spin density of the run without spin–orbit coupling. It leaves out each atom's field on itself, taking an atom to be all the points that lie nearest to it.", "In its projected form, r²SCAN sees the spin density only along the direction that is being tested, so a tilt of the spins away from that direction has no exchange field. Symmetry lets the spins cant when they lie along some of these directions. The projected form leaves out the energy of that canting, which can exceed the whole anisotropy, and reverse its sign.", "The finest k-mesh has 2,160 points. The directions' energies are summed on it by tetrahedra, which have no smearing but converge more slowly with the k-mesh. The density, the spin and orbital moments and the elements' shares have a Gaussian smearing of 0.1 eV. The PAW data and the cutoff, of 561 eV, are the defaults of the DFT code.", "The remaining notes are on the crystal's structure and ground state.", "Another structure of this formula, one built by analogy with a form of TmZrCo₂, in space group Fm-3m, lies 106 meV per atom below the crystal.", "In its magnetic order, a distortion strains the crystal by up to 0.4%, which is averaged out in the structure that is given."]}, "run_times": {"this_property": ["r²SCAN single point (8 atoms, 270 k-points, spin-polarised): 29 s on 4 vCPUs (Intel Xeon).", "NumPy and SciPy, dipolar sum over the spin density: 2 s on 4 vCPUs (Intel Xeon).", "r²SCAN single point with force-theorem magnetic anisotropy, continued from the converged state (8 atoms, 270 k-points, 2,160-point k-mesh for the non-self-consistent bands, spin-polarised): 6.2 min on 4 vCPUs (Intel Xeon).", "Together these used 27 vCPU-minutes."]}}